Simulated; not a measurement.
{"formula": "MnGeP2", "space_group": "I-42d", "property": "relaxed structure and ground state", "method": {"name": "rVV10", "program": "VASP 6.6.1", "in_general": "The crystal is relaxed with density functional theory in VASP, a plane-wave PAW code, using rVV10, a nonlocal van der Waals functional, with spin. DFT starts from a learned potential's guess (PET-MAD or PET-OMat) where that lies near the starting structure, and from the starting structure too where the guess goes far. A few collinear magnetic orders are tried wherever a moment survives, and the relaxation keeps the starting symmetry unless such an order lowers it. All this is at 0 K, for perfectly ordered crystals, without zero-point energy, spin–orbit coupling or a Hubbard U. VASP gives the energies, forces and stresses, and our own optimiser moves the atoms and the cell, with the stress corrected for the finite cutoff.", "caveats": ["This functional's exchange is a GGA's, which makes a magnetic insulator's gap far too narrow, or closes it. In our test rev-vdW-DF2 gave NiCl₂ 1.0 eV, where HSE06 gave 4.2."]}, "notes": ["This functional's exchange is a GGA's, which makes a magnetic insulator's gap far too narrow, or closes it. In our test rev-vdW-DF2 gave NiCl₂ 1.0 eV, where HSE06 gave 4.2."], "values": {"volume_Å3_per_atom": 20.58, "density_g_per_cm3": 3.82, "formation_energy_eV_per_atom": -0.079, "band_gap_eV": 0.26, "least_direct_gap_eV": 0.47, "magnetic_order": "antiferromagnetic", "net_spin_moment_μB_per_formula_unit": 0.0, "largest_atomic_spin_moment_μB": 3.33}, "structure": {"cell": {"a": 5.558, "c": 10.659}, "sites": [["Mn", "4a", 0, 0, 0], ["Ge", "4b", 0, 0, 0.5], ["P", "8d", 0.2478, 0.25, 0.125]], "relaxed_in": "rVV10", "starting_structure": "a calculated one from the Alexandria database", "before_relaxation": {"space_group": "I-42d", "cell": {"a": 5.5, "c": 10.689}, "sites": [["Mn", "4a", 0, 0, 0], ["Ge", "4b", 0, 0, 0.5], ["P", "8d", 0.2387, 0.25, 0.125]]}}, "notes_on_the_results": {"notes": ["Relaxed MnGeP₂: space group I-42d, 8 atoms in the primitive cell, 20.58 Å³ per atom, 3.82 g/cm³", "Neighbours: Mn has 4 P at 2.37 Å [MnP₄ tetrahedron]. Ge has 4 P at 2.38 Å [GeP₄ tetrahedron]. P has 2 Mn at 2.37 Å and 2 Ge at 2.38 Å. The shortest Mn–Mn distance is 3.85 Å, Mn–Ge 3.85 Å and Ge–Ge 3.85 Å.", "Formation energy: −0.079 eV per atom, from antiferromagnetic γ-Mn (space group I4/mmm, not its usual form), Ge (space group Fd-3m) and black P (space group Cmce; measured enthalpies usually start from red P or else from white P, which lies higher).", "Magnetism: antiferromagnetic, with no net moment. Spins are opposed in all of the Mn–Mn pairs at 3.85 Å and in none at 5.56 Å. The spins form alternating (001) layers, 2.7 Å apart. The moments within atomic spheres, whose radii are about 0.4 of each atom's shortest bond and so grow with it, are Mn ±3.33 μB.", "This is the lowest state found from 15 collinear starts. On one structure close to the final one, rougher runs with fewer k-points give the states these energies in meV per Mn, by the share of Mn–Mn pairs that are opposed: this order (all at 3.85 Å and none at 5.56 Å), −252; 3/4 at 3.85 Å and half at 5.56 Å, −196; half at 3.85 Å and none at 5.56 Å, −103; half at 3.85 Å and all at 5.56 Å, −102; parallel, 0. With each relaxed and with the full k-points, this state lies 196 meV per Mn below parallel spins. The list leaves out further states, from −55 up. In the list, the states at −196, −103, −102 and 0 are metals.", "Band gap (rVV10): 0.26 eV, indirect, from the zone-boundary point k = (0.5, 0.5, 0.5) to the zone-boundary point k = (0, 0, 1). The least direct gap is 0.47 eV, at a point near k = (0.05, 0.01, 1). Here k is in the reciprocal axes of the conventional cell."]}, "run_times": {"this_calculation": ["The learned potential PET-OMat, first guess at the structure, which DFT may not use (8 atoms): 13 s on 4 vCPUs (AMD EPYC).", "VASP, rVV10 single point, 12 runs (8 atoms): from 42 s (147 k-points, light settings) to 2.9 min (288 k-points, spin-polarised) on 16 vCPUs, summing to 16 min.", "VASP, rVV10 single point, 9 runs (spin-polarised, light settings): from 2.0 min (16 atoms, 64 k-points) to 6.2 min (32 atoms, 32 k-points) on 32 vCPUs, summing to 25 min.", "The learned potential PET-OMat, finite-difference Hessian to precondition DFT's relaxation, 3 runs (8 atoms): 10 to 11 s each on 4 vCPUs (AMD EPYC), summing to 32 s.", "VASP, rVV10 relaxation, 3 runs (8 atoms, 147 k-points, spin-polarised): from 5.1 min (5 steps) to 8.5 min (6 steps) on 16 vCPUs (AMD EPYC), summing to 21 min.", "VASP, rVV10 single point with band energies (8 atoms, 147 k-points, bands at 150 k-points, spin-polarised): 5.5 min on 16 vCPUs (Intel Xeon).", "Together these used 25 vCPU-hours."]}}